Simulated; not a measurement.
{"material": "PdZn on 3C-SiC(001)", "family": "contacts to silicon carbide", "design": {"semiconductor": "3C-SiC", "face": "(001)", "contact": "PdZn"}, "name": "PdZn on 3C-SiC(001)", "semiconductor": "3C-SiC", "semiconductor_face": "(001)", "contact": "PdZn", "contact_structure": "relaxed from COD 1538775", "contact_space_group": "P4/mmm", "spin": "none, so any magnetic order is left out", "terminating_element": null, "segregated_element": null, "method": "Periodic cells of alternating semiconductor and contact, each with two interfaces and its own orientation of the contact, which takes the strain. The learned potential PET-MAD chose each cell's endings and arrangement. Our DFT code then relaxed all but the semiconductor's middle in r²SCAN (PAW, 480 eV). A barrier joins r²SCAN's Fermi level to the bulk's HSE06 band edges through the electrostatic potential in that middle, with spin–orbit coupling in the valence edge. It and the interface energy are means of the cell's two interfaces. The interface energy is against the bulk semiconductor and the strained contact, whose strain energy is the learned potential's, at the chemical potentials given, which are in the middle of any range that is left free, and against the pure element for any added atoms. That with no reservoir has each cell at the potentials that favour it least, of those that the two crystals allow. A relaxation has settled once its forces are under 0.12 eV/Å and the next step promises under 0.03 eV, or once they are under 0.35 eV/Å and two steps have gained under 0.03 eV.", "check_against_measurements": {"summary": "This method failed its comparison with measurements on such contacts. Against 8 published barriers of cleanly laid or reacted contacts on bare 6H-SiC, it was 0.39 eV off (root mean square), and 0.18 eV too high on average. Seven more, on oxygen-covered 3C-SiC, were 0.71 eV too low. Over all 15, the difference between two contacts was 0.51 eV off, which is worse than the 0.41 eV of predicting none, and had the right sign in only 12 of 23 pairs that differ by 0.2 eV or more. Most compounds, and interface energies, are unchecked. The calculated gaps are 0.11 to 0.14 eV under the measured ones in Hara's thesis (Kyoto University). So these values are this method's, and aren't known to be a real contact's.", "properties": {}}, "notes": ["with one cell, the barrier is that of the arrangement found, and another search could give a different one", "every interface is clean and at 0 K; the search lets the outer 3 to 4 Å of each crystal mix, which for a reactive metal can take up most or all of the contact, as that may be only 11 Å thick", "the search is short and can miss the lowest arrangement, and the barriers have no image lowering or band bending", "the k-mesh is shifted to leave out the zone's centre, so states at a band's very edge aren't sampled; a negative barrier means that the Fermi level lies in the band, and its size is rough", "VASP supplied the band edges' small steps from the k-mesh to the true extrema, and the spin–orbit shift"], "electron_barrier_eV": 0.86, "hole_barrier_eV": 1.36, "hse06_band_gap_eV": 2.22, "interface_energy_J_per_m2": 0.76, "interface_energy_with_no_reservoir_J_per_m2": 1.57, "values_are": "means over the cells", "cells_without_a_result": 0, "barrier_standard_error_eV": 0.27, "barrier_standard_error_is": "from the 0.27 eV by which such a contact's cells usually scatter", "chemical_potentials_against_the_elements_eV": {"Si": -0.36, "C": -0.36, "Pd": -0.6, "Zn": -0.6}, "cells": [{"contact_face": "(001)", "contact_strains_percent": [6.8, 6.8], "area_angstrom2": 37.9, "formula": "C36Pd20Si40Zn16", "electron_barrier_eV": 0.86, "hole_barrier_eV": 1.36, "interface_energy_J_per_m2": 0.76, "k_mesh": [4, 4, 1], "largest_force_eV_per_angstrom": 0.032, "relaxation_settled": true, "thickest_mixed_layer_angstrom": 0.0, "contact_atoms": 36, "contact_atoms_over_3.6_angstrom_from_the_semiconductors": 28, "structure_from_the_learned_potential": {"lattice_angstrom": [[6.157, 0.0, 0.0], [0.0, 6.157, 0.0], [-0.005, -3.094, 35.111]], "species": ["Pd", "Pd", "Pd", "Pd", "Zn", "Zn", "Zn", "Zn", "Pd", "Pd", "Pd", "Pd", "Si", "Si", "Si", "Si", "C", "C", "C", "C", "Si", "Si", "Si", "Si", "C", "C", "C", "C", "Si", "Si", "Si", "Si", "C", "C", "C", "C", "Si", "Si", "Si", "Si", "C", "C", "C", "C", "Si", "Si", "Si", "Si", "C", "C", "C", "C", "Si", "Si", "Si", "Si", "C", "C", "C", "C", "Si", "Si", "Si", "Si", "C", "C", "C", "C", "Si", "Si", "Si", "Si", "C", "C", "C", "C", "Si", "Si", "Si", "Si", "C", "C", "C", "C", "Si", "Si", "Si", "Si", "Pd", "Pd", "Pd", "Pd", "Zn", "Zn", "Zn", "Zn", "Pd", "Pd", "Pd", "Pd", "Zn", "Zn", "Zn", "Zn", "Pd", "Pd", "Pd", "Pd", "Zn", "Zn", "Zn", "Zn"], "cartesian_positions_angstrom": [[3.08, 4.622, -15.146], [0.001, 1.543, -15.146], [0.001, 4.622, -15.146], [3.08, 1.543, -15.146], [4.619, 6.161, -13.65], [4.619, 3.083, -13.65], [1.54, 6.161, -13.65], [1.54, 3.083, -13.65], [0.0, 1.544, -12.167], [3.079, 4.623, -12.167], [0.0, 4.623, -12.167], [3.079, 1.544, -12.167], [1.54, 1.546, -10.365], [1.54, 4.623, -10.365], [4.618, 4.624, -10.365], [4.618, 1.545, -10.365], [1.538, 0.005, -9.262], [4.617, 3.084, -9.262], [1.538, 3.084, -9.261], [4.617, 6.163, -9.262], [3.079, 3.083, -8.172], [0.0, 6.16, -8.173], [-0.001, 3.083, -8.172], [3.078, 0.003, -8.173], [0.0, 1.542, -7.086], [3.078, 4.622, -7.084], [0.0, 4.622, -7.084], [3.079, 1.542, -7.085], [1.54, 1.542, -5.992], [4.618, 4.62, -5.99], [1.54, 4.62, -5.99], [4.618, 1.542, -5.992], [1.539, 0.003, -4.901], [1.539, 3.08, -4.901], [4.617, 0.003, -4.902], [4.617, 3.08, -4.9], [3.079, 3.079, -3.81], [3.079, 0.0, -3.81], [6.157, 3.079, -3.81], [6.157, 0.0, -3.81], [3.079, 4.618, -2.721], [3.079, 1.539, -2.721], [6.157, 4.618, -2.721], [6.157, 1.539, -2.721], [4.618, 1.539, -1.633], [4.618, 4.618, -1.633], [1.539, 1.539, -1.633], [1.539, 4.618, -1.633], [4.618, 3.079, -0.544], [4.618, 0.0, -0.544], [1.539, 3.079, -0.544], [1.539, 0.0, -0.544], [0.0, 0.0, 0.544], [0.0, 3.079, 0.544], [3.079, 0.0, 0.544], [3.079, 3.079, 0.544], [0.0, 1.539, 1.633], [0.0, 4.618, 1.633], [3.079, 1.539, 1.633], [3.079, 4.618, 1.633], [1.539, 4.618, 2.721], [1.539, 1.539, 2.721], [4.618, 4.618, 2.721], [4.618, 1.539, 2.721], [1.539, 0.0, 3.81], [1.539, 3.079, 3.81], [4.618, 0.0, 3.81], [4.618, 3.079, 3.81], [3.079, 3.076, 4.9], [3.079, -0.002, 4.9], [6.157, 3.076, 4.9], [6.158, -0.002, 4.9], [3.079, 1.537, 5.994], [6.158, 1.537, 5.994], [6.158, 4.615, 5.994], [3.079, 4.615, 5.993], [1.54, 1.536, 7.082], [4.619, 1.536, 7.082], [1.54, 4.615, 7.082], [4.619, 4.615, 7.082], [1.54, -0.004, 8.173], [4.618, -0.003, 8.173], [1.54, 3.076, 8.172], [4.618, 3.075, 8.172], [3.08, 6.151, 9.277], [3.08, 3.073, 9.277], [6.158, 6.151, 9.277], [6.159, 3.073, 9.277], [3.073, 4.61, 11.076], [3.073, 1.531, 11.076], [6.152, 1.531, 11.076], [6.152, 4.61, 11.076], [4.612, 3.071, 12.562], [4.612, 6.15, 12.562], [1.534, 6.15, 12.562], [1.534, 3.071, 12.562], [3.072, 1.531, 14.058], [6.151, 1.531, 14.058], [3.073, 4.609, 14.058], [6.151, 4.609, 14.058], [1.534, 3.069, 15.534], [1.534, 6.148, 15.534], [4.612, 3.069, 15.534], [4.612, 6.148, 15.534], [6.152, 1.529, 17.012], [6.152, 4.608, 17.012], [3.073, 1.529, 17.012], [3.073, 4.608, 17.012], [1.534, 3.068, 18.489], [1.534, 6.146, 18.489], [4.613, 3.068, 18.489], [4.613, 6.146, 18.489]]}, "structure_relaxed_in_r2scan": {"lattice_angstrom": [[6.157, 0.0, 0.0], [0.0, 6.157, 0.0], [-0.005, -3.086, 35.184]], "species": ["Pd", "Pd", "Pd", "Pd", "Zn", "Zn", "Zn", "Zn", "Pd", "Pd", "Pd", "Pd", "Si", "Si", "Si", "Si", "C", "C", "C", "C", "Si", "Si", "Si", "Si", "C", "C", "C", "C", "Si", "Si", "Si", "Si", "C", "C", "C", "C", "Si", "Si", "Si", "Si", "C", "C", "C", "C", "Si", "Si", "Si", "Si", "C", "C", "C", "C", "Si", "Si", "Si", "Si", "C", "C", "C", "C", "Si", "Si", "Si", "Si", "C", "C", "C", "C", "Si", "Si", "Si", "Si", "C", "C", "C", "C", "Si", "Si", "Si", "Si", "C", "C", "C", "C", "Si", "Si", "Si", "Si", "Pd", "Pd", "Pd", "Pd", "Zn", "Zn", "Zn", "Zn", "Pd", "Pd", "Pd", "Pd", "Zn", "Zn", "Zn", "Zn", "Pd", "Pd", "Pd", "Pd", "Zn", "Zn", "Zn", "Zn"], "cartesian_positions_angstrom": [[3.079, 4.619, -15.175], [0.0, 1.541, -15.175], [0.0, 4.619, -15.175], [3.079, 1.541, -15.175], [4.618, 6.158, -13.673], [4.618, 3.08, -13.673], [1.54, 6.158, -13.673], [1.54, 3.08, -13.673], [0.0, 1.54, -12.21], [3.079, 4.619, -12.211], [0.0, 4.619, -12.211], [3.079, 1.54, -12.211], [1.54, 1.54, -10.35], [1.54, 4.618, -10.35], [4.618, 4.618, -10.35], [4.618, 1.54, -10.35], [1.54, 0.0, -9.264], [4.618, 3.079, -9.264], [1.54, 3.079, -9.264], [4.618, 6.157, -9.264], [3.079, 3.078, -8.177], [-0.0, 6.157, -8.178], [0.0, 3.078, -8.178], [3.079, 0.0, -8.177], [0.0, 1.539, -7.086], [3.078, 4.618, -7.085], [0.0, 4.618, -7.086], [3.078, 1.539, -7.085], [1.539, 1.54, -5.993], [4.618, 4.618, -5.993], [1.539, 4.618, -5.993], [4.618, 1.54, -5.993], [1.539, 0.0, -4.902], [1.539, 3.079, -4.902], [4.618, 0.0, -4.902], [4.618, 3.079, -4.902], [3.079, 3.079, -3.81], [3.079, 0.0, -3.81], [6.157, 3.079, -3.81], [6.157, 0.0, -3.81], [3.079, 4.618, -2.721], [3.079, 1.539, -2.721], [6.157, 4.618, -2.721], [6.157, 1.539, -2.721], [4.618, 1.539, -1.633], [4.618, 4.618, -1.633], [1.539, 1.539, -1.633], [1.539, 4.618, -1.633], [4.618, 3.079, -0.544], [4.618, 0.0, -0.544], [1.539, 3.079, -0.544], [1.539, 0.0, -0.544], [0.0, 0.0, 0.544], [0.0, 3.079, 0.544], [3.079, 0.0, 0.544], [3.079, 3.079, 0.544], [0.0, 1.539, 1.633], [0.0, 4.618, 1.633], [3.079, 1.539, 1.633], [3.079, 4.618, 1.633], [1.539, 4.618, 2.721], [1.539, 1.539, 2.721], [4.618, 4.618, 2.721], [4.618, 1.539, 2.721], [1.539, 0.0, 3.81], [1.539, 3.079, 3.81], [4.618, 0.0, 3.81], [4.618, 3.079, 3.81], [3.078, 3.078, 4.902], [3.078, 0.0, 4.902], [6.157, 3.078, 4.902], [6.157, 0.0, 4.902], [3.078, 1.539, 5.994], [6.157, 1.539, 5.994], [6.157, 4.618, 5.993], [3.078, 4.618, 5.993], [1.539, 1.539, 7.086], [4.617, 1.539, 7.086], [1.539, 4.617, 7.086], [4.617, 4.617, 7.086], [1.538, -0.001, 8.172], [4.617, -0.001, 8.172], [1.538, 3.078, 8.172], [4.617, 3.078, 8.172], [3.078, 6.156, 9.258], [3.077, 3.077, 9.258], [6.156, 6.156, 9.258], [6.156, 3.077, 9.258], [3.076, 4.616, 11.117], [3.076, 1.537, 11.117], [6.154, 1.537, 11.117], [6.154, 4.616, 11.117], [4.614, 3.075, 12.578], [4.614, 6.154, 12.578], [1.536, 6.154, 12.578], [1.536, 3.075, 12.578], [3.074, 1.535, 14.08], [6.153, 1.535, 14.08], [3.074, 4.614, 14.08], [6.153, 4.614, 14.08], [1.535, 3.074, 15.568], [1.535, 6.152, 15.568], [4.614, 3.074, 15.568], [4.614, 6.152, 15.568], [6.153, 1.534, 17.044], [6.153, 4.613, 17.044], [3.074, 1.534, 17.044], [3.074, 4.613, 17.044], [1.535, 3.073, 18.519], [1.535, 6.152, 18.519], [4.613, 3.073, 18.519], [4.613, 6.152, 18.519]]}}], "notes_on_the_results": {"notes": ["the search could add or remove atoms at the chemical potentials given, as if from a reservoir, and the interface energy includes what that gained; had the two crystals been their only source, with pure elements left over, the same cells would give 1.57 J/m², or less if those elements reacted in turn"]}, "run_times": ["structure search with the learned potential PET-MAD, 8 runs (112 to 236 atoms): 441 to 1,369 s each on 16 vCPUs (AMD EPYC, Intel Xeon).", "r²SCAN relaxation in our DFT code (112 atoms): 75 s on 16 vCPUs (AMD EPYC).", "r²SCAN single point in our DFT code (112 atoms): 151 s on 16 vCPUs (AMD EPYC)."]}